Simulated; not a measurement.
{"material": "amorphous SiO₂/largely crystalline HfO₂ with an oxide layer of 50% C and 50% Ta", "family": "dipole layers between amorphous silica and largely crystalline hafnia", "design": {"dopant": "Ta", "codopant": "C", "share": 50}, "added_cations_1e14_per_cm2": {"C": 3.63, "Ta": 3.63}, "method": "Learned potentials made this structure. NEP89 quenched the two films, and PET-MAD relaxed them, and then, with every mass set to 25 u, melted the middle of the stack at 5000 K, held it at 3200 K for 4.5 ps, cooled it to 1400 K in 9 ps and then to 100 K, and relaxed it. r²SCAN at 500 eV (PAW, Γ point, dipole correction) then relaxed it for up to 12 steps, towards 0.12 eV/Å. Atoms tagged 0 stayed where the potentials put them, and those tagged 2 moved as one body. The undoped stacks' and crystalline oxides' values were calculated beforehand in the DFT code, with the same PAW files. A threshold shift is the vacuum step of a blank, which is the same stack with a layer of HfO₂, less this stack's. In trials with C alone, no chain of bonds joined the silica to the hafnia in 12 of 16 cells. The shift of such a cell is that of two separate faces with the oxide between them, and not of a bonded gate stack. About half of the carbon was free CO₂.", "check_against_measurements": "This method missed its check: for six elements, differences between mean shifts were 0.32 V off, where 0.25 was allowed and predicting no change gives 0.44. That supports a large change's direction, and not its size. The other quantities are unchecked.", "limits": "There is no silicon channel, gate metal or fixed charge, and the layer was put at the interface by hand. The potentials have no explicit long-range electrostatics. PET-MAD's energies favour large dipoles more than r²SCAN's do, so it probably exaggerates differences between layers. The slab's free faces can set its gap. The melt's height is fixed by an assumed volume for each oxide, which the added thickness mostly repeats.", "note": "This is one small glass. Its step scatters from glass to glass by 0.6 to 1.2 V, depending on the layer, so only the mean of many is a prediction. A state's shares are as the DFT code divides it among the atoms, and another division would give other shares.", "zero_of_the_shifts": "The blank only adds HfO₂ to HfO₂, which should shift nothing, yet its vacuum step lies 0.26 ± 0.05 V from that of the stack with no layer, for an unknown cause. So the zero of these shifts is unsure by about that much, and those from the blank were mostly more negative than the measured ones.", "threshold_shift_of_all_cells_V": {"mean": -0.28, "standard_error": 0.088, "cells": 122, "mean_from_the_stack_with_no_layer": -0.017}, "r2SCAN": {"vacuum_step_hafnia_less_silica_eV": 0.908, "slab_gap_eV": 2.195, "highest_filled_state_shares": {"O": 0.94, "Si": 0.0, "Hf": 0.05, "C": 0.0, "Ta": 0.0}, "lowest_empty_state_shares": {"O": 0.37, "Si": 0.04, "Hf": 0.0, "C": 0.0, "Ta": 0.59}, "threshold_shift_V": -2.61, "largest_force_left_eV_per_angstrom": 0.195, "dopants": {"C": {"effective_coordination_number": 2.36, "oxygen_bond_angstrom": 1.215, "share_of_its_oxygens_on_Si": 0.1, "share_of_its_oxygens_on_Hf": 0.3}, "Ta": {"effective_coordination_number": 4.05, "oxygen_bond_angstrom": 1.87, "share_of_its_oxygens_on_Si": 0.5, "share_of_its_oxygens_on_Hf": 0.38}}, "Si_O_Si_bridges": 43, "oxygens_on_one_Si": 10, "O_O_bonds": 0}, "structure_from_the_learned_potentials": {"cell_angstrom": [10.5, 10.5, 30.0], "elements": "O O O O O Si Si Si Si O Si Si O O O O O O O O Si Si O O Si Si O O O O Si O O Si Si O O Si O O Si Si Si Si O Si O O O O O O Si Si O O O Si O O O O O Si O O O O O Si O O Hf O Hf Hf Hf Hf O O O O O O O O O O O Hf O O O O O O O O O O O O O O Hf Hf Hf O O O O O Hf Hf Hf O O O O O Hf Hf Hf Hf Hf Hf O Hf O Hf Hf O O O O O Hf Hf O O Hf O O O O O O O O C Ta O Ta O O C O Ta O O O O C O O O C O O Ta", "tags": "01101001111001001110010101100011110000111111101110000111000000000011100122111121112121122122212112121221121221212121121212212222112211112122211211111111111111111111111111", "positions_angstrom": [[1.5, 6.109, 8.637], [1.901, 1.43, 12.508], [0.039, 9.982, 11.979], [9.453, 1.032, 5.31], [10.203, 7.491, 12.907], [4.208, 8.184, 6.315], [9.647, 2.476, 6.105], [10.252, 7.128, 14.535], [0.329, 8.379, 11.686], [4.142, 9.47, 10.841], [8.151, 4.469, 9.519], [3.072, 6.487, 8.504], [7.533, 4.379, 8.006], [8.343, 3.749, 17.081], [8.498, 3.562, 5.691], [2.8, 2.696, 7.629], [2.297, 1.526, 9.918], [2.527, 3.859, 11.098], [5.333, 4.382, 11.941], [9.347, 2.106, 7.668], [7.524, 4.675, 6.42], [2.552, 5.759, 14.97], [7.769, 8.031, 7.749], [0.143, 2.227, 11.166], [6.704, 9.218, 7.779], [10.476, 6.609, 8.98], [6.675, 5.999, 13.331], [3.265, 4.152, 5.545], [8.193, 6.123, 6.035], [9.105, 8.671, 5.509], [1.777, 2.395, 11.161], [7.975, 3.748, 12.828], [8.882, 0.561, 9.83], [7.743, 1.431, 10.625], [9.963, 10.041, 5.821], [0.976, 9.902, 5.302], [5.645, 8.907, 6.594], [2.952, 1.328, 8.494], [6.234, 0.836, 10.495], [7.918, 1.276, 12.204], [6.958, 4.84, 12.226], [3.488, 8.052, 11.226], [0.27, 1.066, 12.395], [8.352, 2.248, 13.435], [7.403, 5.316, 10.728], [2.338, 2.895, 6.072], [9.889, 1.656, 13.614], [3.538, 6.699, 10.098], [4.585, 5.322, 18.94], [3.351, 7.867, 7.668], [0.69, 3.065, 5.94], [9.98, 10.101, 7.444], [4.397, 5.188, 6.183], [5.17, 10.319, 9.862], [5.905, 9.075, 9.162], [6.991, 8.913, 13.982], [5.934, 4.643, 5.98], [2.359, 10.478, 5.917], [3.961, 5.355, 7.751], [3.424, 9.337, 5.495], [2.252, 0.192, 7.549], [2.692, 1.472, 5.322], [4.458, 0.77, 8.757], [8.807, 7.499, 6.642], [10.143, 7.243, 7.505], [4.354, 6.725, 5.568], [10.399, 7.697, 10.228], [9.578, 5.278, 9.334], [7.943, 2.946, 10.068], [9.003, 0.622, 8.225], [7.481, 0.161, 7.795], [1.961, 8.256, 11.635], [4.086, 5.054, 24.269], [5.236, 3.303, 24.694], [8.262, 8.62, 20.511], [5.569, 6.916, 19.364], [0.521, 6.622, 19.414], [7.266, 2.047, 16.738], [10.486, 3.313, 24.698], [9.759, 1.833, 19.38], [1.689, 10.264, 21.06], [1.679, 3.278, 21.009], [2.794, 3.311, 24.645], [9.425, 6.977, 20.607], [5.557, 5.054, 22.88], [9.879, 4.618, 19.803], [6.865, 8.634, 19.055], [5.556, 8.556, 22.878], [10.483, 10.312, 24.693], [3.155, 1.624, 20.6], [8.041, 10.31, 24.643], [8.083, 8.56, 22.686], [5.557, 1.558, 22.875], [6.948, 6.854, 16.344], [2.792, 10.308, 24.64], [6.874, 10.336, 21.018], [4.226, 6.88, 20.902], [2.836, 1.563, 22.686], [4.241, 3.228, 20.674], [2.834, 8.562, 22.681], [5.342, 1.607, 16.663], [5.233, 10.307, 24.69], [5.231, 6.805, 24.693], [1.431, 8.49, 19.177], [5.613, 10.229, 19.349], [1.422, 10.313, 23.168], [0.458, 10.426, 19.426], [8.085, 5.059, 22.688], [10.482, 6.809, 24.694], [4.29, 1.154, 18.574], [8.04, 6.813, 24.644], [4.359, 8.562, 18.953], [6.675, 3.307, 23.168], [8.135, 1.502, 20.485], [1.425, 3.313, 23.17], [9.416, 10.271, 20.783], [6.884, 6.826, 21.026], [8.086, 1.562, 22.687], [7.03, 1.253, 18.806], [8.043, 3.31, 24.645], [3.316, 4.998, 20.492], [4.084, 8.556, 24.266], [9.334, 8.56, 24.271], [8.162, 5.182, 20.541], [6.671, 6.806, 23.169], [9.338, 5.059, 24.272], [2.79, 6.812, 24.637], [4.089, 1.556, 24.269], [1.715, 6.792, 21.075], [0.734, 3.27, 19.127], [6.673, 10.308, 23.168], [0.306, 8.562, 22.881], [7.369, 3.346, 20.939], [3.154, 1.973, 16.811], [4.22, 10.34, 20.793], [2.833, 5.092, 13.464], [9.338, 1.562, 24.273], [2.99, 8.541, 20.561], [0.308, 1.565, 22.882], [2.835, 5.056, 22.684], [1.42, 6.81, 23.165], [4.107, 2.721, 13.965], [0.436, 0.053, 17.274], [0.306, 5.061, 22.879], [9.915, 8.523, 15.313], [0.724, 3.405, 17.104], [7.546, 2.072, 14.775], [9.397, 8.934, 18.625], [4.643, 0.476, 13.768], [4.366, 1.594, 13.89], [8.43, 5.606, 16.961], [8.16, 0.245, 16.584], [9.515, 9.555, 16.857], [1.765, 1.489, 19.152], [9.198, 6.041, 15.115], [4.181, 1.623, 17.314], [4.187, 7.072, 12.312], [3.687, 5.211, 11.861], [7.51, 8.744, 11.728], [4.008, 6.436, 15.267], [6.088, 4.357, 15.645], [9.968, 6.339, 17.642], [1.126, 3.938, 16.014], [2.293, 4.668, 16.145], [1.334, 6.793, 14.822], [1.834, 5.098, 19.069], [7.253, 8.836, 12.855], [0.574, 3.901, 14.933], [7.433, 5.777, 18.689], [5.868, 5.998, 15.094]]}, "structure_after_r2SCAN": {"cell_angstrom": [10.5, 10.5, 30.0], "elements": "O O O O O Si Si Si Si O Si Si O O O O O O O O Si Si O O Si Si O O O O Si O O Si Si O O Si O O Si Si Si Si O Si O O O O O O Si Si O O O Si O O O O O Si O O O O O Si O O Hf O Hf Hf Hf Hf O O O O O O O O O O O Hf O O O O O O O O O O O O O O Hf Hf Hf O O O O O Hf Hf Hf O O O O O Hf Hf Hf Hf Hf Hf O Hf O Hf Hf O O O O O Hf Hf O O Hf O O O O O O O O C Ta O Ta O O C O Ta O O O O C O O O C O O Ta", "tags": "01101001111001001110010101100011110000111111101110000111000000000011100122111121112121122122212112121221121221212121121212212222112211112122211211111111111111111111111111", "positions_angstrom": [[1.5, 6.109, 8.637], [2.034, 1.457, 12.494], [0.164, 10.07, 11.817], [9.453, 1.032, 5.31], [10.406, 7.671, 12.888], [4.208, 8.184, 6.315], [9.647, 2.476, 6.105], [10.756, 7.431, 14.496], [0.436, 8.462, 11.59], [4.227, 9.489, 10.873], [8.197, 4.487, 9.504], [3.072, 6.487, 8.504], [7.533, 4.379, 8.006], [8.9, 4.142, 16.985], [8.498, 3.562, 5.691], [2.8, 2.696, 7.629], [2.378, 1.608, 9.93], [2.667, 3.926, 11.198], [5.591, 4.368, 11.91], [9.347, 2.106, 7.668], [7.524, 4.675, 6.42], [3.011, 5.991, 14.977], [7.769, 8.031, 7.749], [0.276, 2.323, 11.166], [6.704, 9.218, 7.779], [10.488, 6.618, 8.975], [6.916, 6.012, 13.36], [3.265, 4.152, 5.545], [8.193, 6.123, 6.035], [9.105, 8.671, 5.509], [1.911, 2.475, 11.198], [8.272, 3.821, 12.729], [8.898, 0.588, 9.828], [7.77, 1.468, 10.635], [9.963, 10.041, 5.821], [0.976, 9.902, 5.302], [5.645, 8.907, 6.594], [2.952, 1.328, 8.494], [6.267, 0.867, 10.487], [7.962, 1.348, 12.209], [7.179, 4.888, 12.229], [3.578, 8.038, 11.16], [0.412, 1.108, 12.339], [8.523, 2.321, 13.396], [7.549, 5.394, 10.713], [2.338, 2.895, 6.072], [10.021, 1.65, 13.558], [3.64, 6.738, 10.031], [5.328, 5.862, 18.864], [3.351, 7.867, 7.668], [0.69, 3.065, 5.94], [9.98, 10.101, 7.444], [4.397, 5.188, 6.183], [5.204, 10.343, 9.869], [5.924, 9.09, 9.164], [7.258, 8.818, 14.112], [5.934, 4.643, 5.98], [2.359, 10.478, 5.917], [3.961, 5.355, 7.751], [3.424, 9.337, 5.495], [2.252, 0.192, 7.549], [2.692, 1.472, 5.322], [4.458, 0.77, 8.757], [8.807, 7.499, 6.642], [10.143, 7.243, 7.505], [4.354, 6.725, 5.568], [10.4, 7.723, 10.194], [9.632, 5.255, 9.267], [7.967, 2.972, 10.049], [9.003, 0.622, 8.225], [7.481, 0.161, 7.795], [2.043, 8.287, 11.46], [4.929, 5.557, 24.244], [6.079, 3.806, 24.668], [9.055, 9.108, 20.484], [6.347, 7.417, 19.353], [1.31, 7.093, 19.35], [7.887, 2.383, 16.756], [11.329, 3.816, 24.672], [10.556, 2.309, 19.394], [2.496, 10.757, 21.014], [2.484, 3.78, 20.982], [3.637, 3.814, 24.619], [10.232, 7.479, 20.54], [6.399, 5.557, 22.854], [10.655, 5.103, 19.754], [7.653, 9.116, 19.014], [6.398, 9.059, 22.852], [11.325, 10.815, 24.667], [3.963, 2.138, 20.585], [8.884, 10.813, 24.618], [8.926, 9.063, 22.66], [6.4, 2.06, 22.849], [7.451, 6.934, 16.347], [3.634, 10.811, 24.615], [7.682, 10.826, 20.972], [5.043, 7.381, 20.888], [3.678, 2.066, 22.66], [5.033, 3.761, 20.657], [3.676, 9.064, 22.655], [6.034, 1.549, 16.748], [6.076, 10.81, 24.665], [6.074, 7.308, 24.667], [2.208, 8.97, 19.143], [6.392, 10.712, 19.32], [2.264, 10.816, 23.142], [1.263, 10.915, 19.394], [8.927, 5.562, 22.663], [11.325, 7.312, 24.668], [5.038, 1.711, 18.683], [8.882, 7.316, 24.618], [5.13, 9.062, 18.923], [7.518, 3.81, 23.142], [8.937, 1.985, 20.477], [2.268, 3.816, 23.144], [10.226, 10.738, 20.748], [7.704, 7.331, 21.004], [8.929, 2.065, 22.661], [7.808, 1.748, 18.784], [8.886, 3.813, 24.619], [4.091, 5.511, 20.453], [4.927, 9.059, 24.241], [10.177, 9.062, 24.246], [8.974, 5.676, 20.56], [7.514, 7.309, 23.143], [10.18, 5.562, 24.247], [3.633, 7.314, 24.611], [4.932, 2.059, 24.243], [2.528, 7.256, 21.009], [1.519, 3.744, 19.132], [7.515, 10.811, 23.142], [1.148, 9.064, 22.856], [8.192, 3.834, 20.918], [4.07, 2.65, 16.871], [5.03, 10.823, 20.782], [3.418, 4.998, 13.671], [10.181, 2.065, 24.247], [3.785, 9.038, 20.532], [1.15, 2.068, 22.856], [3.678, 5.559, 22.658], [2.262, 7.313, 23.139], [4.669, 2.336, 13.718], [1.334, 0.464, 17.191], [1.148, 5.564, 22.854], [10.642, 8.863, 15.256], [1.154, 3.644, 17.098], [7.772, 2.271, 14.758], [10.159, 9.471, 18.544], [4.794, 0.038, 14.027], [4.729, 1.191, 13.896], [9.096, 5.988, 17.023], [9.081, 0.798, 16.514], [10.375, 10.025, 16.787], [2.555, 1.981, 19.126], [9.745, 6.368, 15.137], [4.963, 2.037, 17.39], [4.256, 7.072, 12.274], [3.939, 5.176, 11.959], [7.53, 8.766, 11.806], [4.441, 6.684, 15.294], [6.355, 4.428, 15.755], [10.67, 6.796, 17.602], [1.567, 4.138, 16.003], [2.588, 5.05, 16.204], [1.844, 6.985, 14.496], [2.602, 5.551, 18.998], [7.396, 8.793, 12.961], [1.15, 3.93, 14.878], [8.177, 6.226, 18.724], [6.266, 6.073, 15.21]]}, "run_times": ["melt and quench of 2 cells with the learned potential PET-MAD, 64 runs (170 atoms): 2,721 to 7,234 s each on 4 vCPUs (AMD EPYC, Intel Xeon).", "r²SCAN relaxation, 125 runs (170 atoms): 143 to 1,451 s each on 16 vCPUs (AMD EPYC, Intel Xeon).", "HSE06 single point, 4 runs (170 atoms): 526 to 774 s each on 16 vCPUs (AMD EPYC, Intel Xeon)."]}